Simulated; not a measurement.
{"formula": "CaSiO3", "space_group": "Pm-3m", "property": "band gap under pressure", "method": {"name": "r²SCAN, from cells of slightly less and more volume with the shape and atoms relaxed, at 0 K", "program": "dft", "known_error": "In our tests of r²SCAN on nine mostly stiff crystals without moments, the gap's dE/d ln V was on average 1.0 eV from the measured one and its dE/dP 7 meV per GPa, though a soft crystal's error per GPa can be many times that."}, "notes": ["The remaining notes are on the crystal's structure and ground state.", "The gap in r²SCAN is typically 20 to 30% too narrow, by our tests."], "caution": "The crystal's structure or ground state is in some doubt; see the notes after the results.", "values": {"gap_slope_with_pressure_meV_per_GPa": 65.8, "gap_slope_with_log_volume_eV": -16.0, "least_direct_gap_slope_with_log_volume_eV": -16.6, "hydrostatic_bulk_modulus_GPa": 244}, "measured": ["Measured: bulk modulus 232 GPa (perovskite, 298 K, isothermal).", "Measured: bulk modulus 246 GPa (perovskite, 298 K, extrapolated to zero pressure (unquenchable phase), K0' fixed at 4, XRD compression)."], "structure": {"cell": {"a": 3.571}, "sites": [["Ca", "1a", 0, 0, 0], ["Si", "1b", 0.5, 0.5, 0.5], ["O", "3c", 0, 0.5, 0.5]], "relaxed_in": "r²SCAN", "starting_structure": "a calculated one from the Materials Project"}, "ground_state": {"method": "r²SCAN", "program": "dft", "energy_above_hull_meV_per_atom": 195, "band_gap_eV": 4.89, "magnetic_order": "none"}, "notes_on_the_results": {"notes": ["With 2% less and more volume (steps of 0.02 in ln V), and the shape and atoms relaxed, the pressure changes by +5.08 and −4.67 GPa, which is a bulk modulus of 244 GPa.", "The r²SCAN gap changes by +323 meV when squeezed and by −319 meV when stretched, so dE/d ln V is −16.05 eV and dE/dP is 65.8 meV per GPa.", "The least direct gap changes by +333 meV when squeezed and by −330 meV when stretched, so its dE/d ln V is −16.57 eV and its dE/dP is 68.0 meV per GPa.", "The remaining notes are on the crystal's structure and ground state.", "The crystal lies 195 meV per atom above another structure of this formula, a measured one (COD 9005777) in space group P-1."]}, "run_times": {"this_property": ["r²SCAN relaxation in a fixed cell, 3 runs (5 atoms, 864 k-points, 1 step): 6 to 7 s each on 4 vCPUs (AMD EPYC), summing to 19 s.", "r²SCAN single point with band energies, 3 runs (5 atoms, 256 k-points, bands at 36 k-points): 5 to 6 s each on 4 vCPUs (AMD EPYC), summing to 17 s.", "Together these used 2.4 vCPU-minutes."]}}